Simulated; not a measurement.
{"reaction": "[Sb(OH)₆]⁻ + C₂H₄O₂ ⇌ [Sb(C₂H₃O₂)(OH)₅]⁻ + H₂O", "what": "Exchange of hydroxide, oxide or water for C₂H₄O₂, to give Sb(V) with 1 × acetate, at a net charge of −1", "ligand": {"name": "acetate", "as_a_neutral_molecule": "C₂H₄O₂", "SMILES_without_its_movable_protons,_and_with_its_donors_numbered": "[O-:1]C(C)=[O:2]"}, "about": "An equilibrium in water at 25 °C and infinite dilution, of the sort that decides what wet etches, cleans and polishes dissolve and keep in solution. A complex here has one central atom, and is given in its lowest form found, with whatever number of bound waters that has. Ions and ligands are crossed to fill series, so many of these species would really precipitate, polymerise or react further, or form too slowly to be seen, and none of that is considered.", "series": ["Exchange of hydroxide, oxide or water for C₂H₄O₂, to give M(V) with 1 × acetate, at a net charge of −1", "Exchange of hydroxide, oxide or water for L, with a charge of 0, to give Sb(V) with 1 × L, at a net charge of −1", "Exchange of hydroxide, oxide or water for C₂H₄O₂, to give Sb(V) with n × acetate, at a net charge of −1", "Exchange of hydroxide, oxide or water for C₂H₄O₂, to give Sb(V) with 1 × acetate, at a net charge of q"], "method": {"solvent": "There are two models of the water, both inside a continuum. The fuller one gives each solute 12 explicit outer waters, beyond any that are bound to its centre. The other has no outer waters. The continuum has no hydrogen bonds, and hydrates small or highly charged ions too weakly, so without outer waters a reaction that neutralises charge is often too favourable by many powers of ten.", "structures": "The learned potential OrbMol-v2, with a cheap continuum and corrections from DFT, searched the number of bound waters, the donors, the protons' places, the shape and the conformation. The lowest forms were then relaxed in B3LYP-D4 by PySCF, in C-PCM water with SMD's radii, with def2-SVP on H to F, def2-TZVP on heavier atoms (less the main groups' f functions), and diffuse functions on N, chalcogens and halogens. They were ranked by their free energy in ωB97M-V, the main method, less 8 kJ/mol for each bound water, which is our estimate of its gain from outer waters. The lowest was given outer waters, as were any close second and any likely form with one or two more bound waters, which may last only among outer ones. The lowest of those was then taken, by that method and the potential's vibrations, or by DFT's own where those were in doubt. It's used in every method. The model with no outer waters uses the form from which that cluster was begun, which needn't be its own lowest. Except under its clusters, a species is described below as it is with no outer waters.", "outer_waters": "The learned potential searched about 250 arrangements of the outer waters on that form, and B3LYP-D4 relaxed the whole of the likeliest cluster in which the solute keeps its protons and ligands. Its vibrations are from one-sided differences of DFT's forces, less the potential's estimate of their anharmonic error. A solute X has the chemical potential of X(H₂O)₁₂, less that of (H₂O)₁₂ at a twelfth of the liquid's concentration. One minimum so stands for the liquid's many arrangements. Bound waters may come off as it relaxes, which leaves more than 12 outer ones, and those further ones are subtracted at water's own chemical potential. The solute's conformation isn't searched again among the waters, so it may keep an inner hydrogen bond that they would really open. A free ligand, or an ion with only water's ligands, usually has the mean of two or three independent searches. Any CCSD(T) value with outer waters is ωB97M-V's, plus what CCSD(T) changes in the reaction without them, in which each proton is for this counted as H₃O⁺ less H₂O. There is none if a species has another form among the waters.", "free_energies": "All methods share the terms for nuclear motion: a rigid rotor with B3LYP-D4's unscaled harmonic vibrations, from differences of its forces, with Grimme's free-rotor entropy for modes under about 100 cm⁻¹. Small imaginary wavenumbers, which waters' nearly free turns often give, count as real. The terms include the spin's multiplicity and the symmetry number, which for a complex and its clusters is that of its donors on the nearest ideal polyhedron, halved if it's chiral and its ligand isn't. A linear complex has the whole molecule's, if that is larger. Other forms, conformers and orbital degeneracy aren't counted. Solutes are at 1 mol/L, and water is the pure liquid.", "energies": "Final energies are single points by PySCF, in the def2-TZVPD basis with density fitting, in SMD's continuum of water at 25 °C, with SMD18's radii for Br and I and at least 2 Å for each metal. Elements past Kr have def2's scalar-relativistic core potentials, and there is no other relativity, no spin–orbit coupling and no counterpoise correction. The second continuum is C-PCM, with 1.2 times the van der Waals radii (1.32 Å for H, and at least 2.4 Å for metals) and no surface tensions. The values in a vacuum are on the same structures. There most ions with two or more negative charges don't bind their last electrons, which only the basis holds in. CCSD(T) is a composite estimate of its basis limit in a vacuum, with ωB97M-V's solvation energy added: Hartree–Fock in quadruple zeta, MP2's correlation extrapolated from triple and quadruple zeta (both by PySCF), and Psi4's DLPNO-CCSD(T) less its local MP2 in triple zeta, with its normal cut-offs, but for a tight one on pairs and looser ones on triples. The bases are jun-cc-pV(n+d)Z for H, B to F and Al to Cl, cc-pwCVnZ for the d block, and aug-cc-pwCVnZ less its highest diffuse shell for the heavier p block, with core potentials from Cu on. The d block's outer cores and the heavier p block's d shells are correlated, and other cores are frozen. On 14 small reactions of ours, the local approximation was 0.014 eV (0.6% of their mean size) from canonical CCSD(T) on average, and at most 0.04 eV (3%), and bound every complex a little too weakly.", "water": "With outer waters, a water molecule's chemical potential is the step from (H₂O)₁₂ to (H₂O)₁₃, by the means of about 16 searches of each. Without them, it's that of one molecule in the continuum, at 55.34 mol/L.", "properties": "Charges, spins and Wiberg's bond orders are of ωB97M-V's orbitals in SMD, in intrinsic atomic orbitals that are built on the free atoms' Hartree–Fock orbitals. The frontier levels are that calculation's too, where the lowest empty one is often a diffuse state, and the dipole is about the centre of mass.", "tests": "Of 464 species that were searched again with twice the starts, 13 came out over 14 kJ/mol lower with outer waters, which is 2.5 powers of ten in a constant, and 13 as much higher. The largest fall was 25 kJ/mol. Of 925 searches of outer waters on ions that had several, 1 ended over 25 kJ/mol above their middle one, or the lower of two. Such a stray is left out, but wouldn't be noticed in a complex with a ligand, which nearly always has only one. In 189 reactions with no outer waters, ωB97M-V/def2-QZVPPD was 2.9 kJ/mol from the main method on average (4.2% of their free energies' mean size). In 189 reactions with no outer waters, ωB97M-V by Psi4 was 0.9 kJ/mol from the main method on average (1.3% of their free energies' mean size).", "runs": "The runs below include those on rival forms, whose warnings needn't apply to the forms that are used."}, "results": [{"model": "with 12 outer waters", "equation": "[Sb(OH)₆]⁻ + C₂H₄O₂ ⇌ [Sb(C₂H₃O₂)(OH)₅]⁻ + H₂O", "known_error": "We found too few measured constants of this sort to check it. As a rough guide, this is the check of our binding constants. Against 553 binding constants that were measured, or follow from measured constants, ωB97M-V's values with 12 outer waters were 2.5 powers of ten off on average (50% of their mean size), with a mean error of +1.8.", "scatter": "Independent searches of one solute's outer waters scatter by about 6 kJ/mol, which here is a standard deviation of about 1.3 in the value.", "log₁₀ K of exchange": {"ωB97M-V": 2.2, "PBE0-D3(BJ)": 1.8, "r²SCAN-D4": 1.4, "CCSD(T)": 2.5}, "agreement": "The 4 methods agree in sign, and span 1.1, or 50% of ωB97M-V's value. They share the structures and the model of the water, whose errors aren't in that spread."}, {"model": "with no outer waters", "equation": "[Sb(OH)₆]⁻ + C₂H₄O₂ ⇌ [Sb(C₂H₃O₂)(OH)₅]⁻ + H₂O", "known_error": "We found too few measured constants of this sort to check it. As a rough guide, this is the check of our binding constants. Against 553 binding constants that were measured, or follow from measured constants, ωB97M-V's values with no outer waters were 9.3 powers of ten off on average (185% of their mean size), with a mean error of +9.3.", "log₁₀ K of exchange": {"ωB97M-V": 0.6, "PBE0-D3(BJ)": 1.0, "r²SCAN-D4": 1.0, "LC-ωPBE-D3(BJ)": 0.6, "CCSD(T)": 0.8}, "agreement": "The 5 methods agree in sign, and span 0.4. They share the structures and the model of the water, whose errors aren't in that spread.", "in_another_continuum": {"ωB97M-V in C-PCM": 1.3}}], "free_energy's_parts_kJ_per_mol": {"ωB97M-V energy in a vacuum": -33.4, "ωB97M-V SMD solvation": 13.5, "B3LYP-D4 nuclear motion, with spin and symmetry": 16.6, "total with no outer waters": -3.3, "ωB97M-V change to the model with outer waters": -9.2, "total with 12 outer waters": -12.6}, "species": [{"species": "[Sb(OH)₆]⁻", "spin": "singlet", "coordination_number": 6, "shape": "octahedral", "bonds_to_the_centre": [{"donor": "OH", "B3LYP-D4_lengths_Å": [2.013, 2.02, 2.02, 2.02, 2.021, 2.027], "ωB97M-V_bond_orders": [0.57, 0.56, 0.56, 0.56, 0.56, 0.56]}], "ωB97M-V_charges_e": {"Sb": 2.39, "OH, on average": -0.56}, "most_positive_proton": {"on": "O", "ωB97M-V_charge_e": 0.393, "B3LYP-D4_bond_length_Å": 0.97}, "ωB97M-V_levels_eV": {"highest filled": -10.612, "lowest empty": 0.404}, "ωB97M-V_dipole_D": 3.66, "ωB97M-V_SMD_solvation_energy_kJ_per_mol": -309.4, "CCSD_T1_diagnostic": 0.0146, "B3LYP-D4_zero_point_energy_kJ_per_mol": 206.2, "B3LYP-D4_symmetric_stretch_of_the_bonds_to_the_centre_cm⁻¹": 555, "symmetry_number": 24, "searched": {"relaxations by the learned potential": 264, "constitutions ranked by DFT": 6, "forms that DFT began to relax": 5}, "its_clusters_with_outer_waters": [{"hydrogen_bonds_given_to_the_outer_waters": 6, "hydrogen_bonds_taken_from_them": 9, "ωB97M-V_charge_on_them_e": -0.35, "B3LYP-D4_bonds_to_the_centre_Å": {"OH": [2.006, 2.013, 2.022, 2.024, 2.035, 2.04]}, "ωB97M-V_chemical_potential_less_that_with_no_outer_waters_kJ_per_mol": 4.0}, {"hydrogen_bonds_given_to_the_outer_waters": 6, "hydrogen_bonds_taken_from_them": 9, "ωB97M-V_charge_on_them_e": -0.33, "B3LYP-D4_bonds_to_the_centre_Å": {"OH": [2.011, 2.015, 2.018, 2.019, 2.023, 2.037]}, "ωB97M-V_chemical_potential_less_that_with_no_outer_waters_kJ_per_mol": 5.3}, {"hydrogen_bonds_given_to_the_outer_waters": 6, "hydrogen_bonds_taken_from_them": 8, "ωB97M-V_charge_on_them_e": -0.3, "B3LYP-D4_bonds_to_the_centre_Å": {"OH": [2.009, 2.017, 2.018, 2.019, 2.029, 2.043]}, "ωB97M-V_chemical_potential_less_that_with_no_outer_waters_kJ_per_mol": 5.3}]}, {"species": "C₂H₄O₂", "spin": "singlet", "the_ligands'_movable_protons_are_on": {"carboxyl O": 1}, "most_positive_proton": {"on": "O", "ωB97M-V_charge_e": 0.427, "B3LYP-D4_bond_length_Å": 0.976}, "ωB97M-V_most_negative_donor's_charge_e": -0.61, "ωB97M-V_levels_eV": {"highest filled": -10.77, "lowest empty": 0.988}, "ωB97M-V_dipole_D": 2.73, "ωB97M-V_SMD_solvation_energy_kJ_per_mol": -27.4, "CCSD_T1_diagnostic": 0.0145, "B3LYP-D4_zero_point_energy_kJ_per_mol": 159.4, "symmetry_number": 1, "searched": {"relaxations by the learned potential": 132, "constitutions ranked by DFT": 1, "forms that DFT began to relax": 3}, "its_clusters_with_outer_waters": [{"hydrogen_bonds_given_to_the_outer_waters": 1, "hydrogen_bonds_taken_from_them": 2, "ωB97M-V_charge_on_them_e": 0.03, "ωB97M-V_chemical_potential_less_that_with_no_outer_waters_kJ_per_mol": 9.3}, {"hydrogen_bonds_given_to_the_outer_waters": 1, "hydrogen_bonds_taken_from_them": 3, "ωB97M-V_charge_on_them_e": -0.03, "ωB97M-V_chemical_potential_less_that_with_no_outer_waters_kJ_per_mol": 13.1}, {"hydrogen_bonds_given_to_the_outer_waters": 1, "hydrogen_bonds_taken_from_them": 2, "ωB97M-V_charge_on_them_e": 0.03, "ωB97M-V_chemical_potential_less_that_with_no_outer_waters_kJ_per_mol": 9.5}]}, {"species": "[Sb(C₂H₃O₂)(OH)₅]⁻", "spin": "singlet", "coordination_number": 6, "shape": "octahedral", "opposite_each_other": ["OH and OH", "OH and OH", "OH and carboxyl O of C₂H₃O₂"], "bonds_to_the_centre": [{"donor": "carboxyl O of C₂H₃O₂", "B3LYP-D4_lengths_Å": [2.14], "ωB97M-V_bond_orders": [0.39]}, {"donor": "OH", "B3LYP-D4_lengths_Å": [1.986, 1.995, 2.007, 2.012, 2.013], "ωB97M-V_bond_orders": [0.62, 0.59, 0.58, 0.58, 0.58]}], "ωB97M-V_charges_e": {"Sb": 2.38, "C₂H₃O₂": -0.61, "OH, on average": -0.56}, "most_positive_proton": {"on": "O", "ωB97M-V_charge_e": 0.398, "B3LYP-D4_bond_length_Å": 0.971}, "ωB97M-V_levels_eV": {"highest filled": -10.35, "lowest empty": 0.414}, "ωB97M-V_dipole_D": 8.93, "ωB97M-V_SMD_solvation_energy_kJ_per_mol": -292.6, "CCSD_T1_diagnostic": 0.0154, "B3LYP-D4_zero_point_energy_kJ_per_mol": 308.0, "symmetry_number": 4, "searched": {"relaxations by the learned potential": 176, "constitutions ranked by DFT": 9, "forms that DFT began to relax": 10}, "B3LYP-D4_harmonic_wavenumbers_cm⁻¹": "18 47 71 130 152 174 200 209 212 217 224 233 238 249 254 269 282 286 500 516 543 556 567 583 595 634 671 913 919 924 942 948 1021 1045 1139 1322 1385 1409 1424 1624 3048 3130 3169 3417 3771 3772 3774 3776", "B3LYP-D4_atoms_Å": "Sb 0.000 0.000 0.000; O -1.371 -0.881 2.996; C -2.176 -0.926 2.054; C -3.613 -1.336 2.254; O -1.873 -0.634 0.820; H -3.821 -2.232 1.648; H -4.276 -0.535 1.893; H -3.817 -1.545 3.311; O -1.026 0.051 -1.729; O 1.639 0.664 -0.924; O -0.523 1.891 0.424; O 0.914 -0.090 1.761; O 0.463 -1.939 -0.280; H -1.945 -0.224 -1.573; H 2.179 -0.087 -1.221; H -1.088 2.237 -0.286; H 0.228 -0.379 2.410; H 0.082 -2.239 -1.122", "its_clusters_with_outer_waters": [{"hydrogen_bonds_given_to_the_outer_waters": 4, "hydrogen_bonds_taken_from_them": 6, "ωB97M-V_charge_on_them_e": -0.23, "B3LYP-D4_bonds_to_the_centre_Å": {"carboxyl O of C₂H₃O₂": [2.105], "OH": [1.983, 1.989, 2.009, 2.025, 2.033]}, "ωB97M-V_chemical_potential_less_that_with_no_outer_waters_kJ_per_mol": -2.7}], "the_first_cluster's_B3LYP-D4_atoms_Å": "Sb 0.000 0.000 0.000; O -1.645 -0.261 2.942; C -2.283 -0.696 1.973; C -3.679 -1.245 2.110; O -1.827 -0.724 0.753; H -3.721 -2.255 1.676; H -4.369 -0.611 1.532; H -3.989 -1.270 3.162; O -0.985 0.071 -1.768; O 1.714 0.570 -0.834; O -0.661 1.882 0.388; O 0.823 -0.125 1.799; O 0.412 -1.929 -0.382; H -0.969 0.998 -2.106; H 2.197 1.250 -0.290; H -0.665 2.393 -0.449; H 0.077 -0.118 2.443; H 0.520 -2.062 -1.346; O 1.583 -0.129 -5.067; H 1.072 -0.783 -4.524; H 1.008 0.076 -5.819; O -0.676 2.764 -2.336; H 0.189 2.593 -2.789; H -1.223 3.268 -2.956; O -1.477 -3.775 0.252; H -0.774 -3.101 0.060; H -1.072 -4.627 0.030; O 3.324 3.851 -2.058; H 2.796 3.201 -2.580; H 2.840 4.687 -2.136; O 0.958 3.369 1.983; H 0.317 2.838 1.442; H 0.666 4.288 1.890; O 0.232 -1.759 -3.340; H -0.272 -1.044 -2.878; H -0.457 -2.415 -3.602; O -3.658 -0.319 -1.651; H -4.003 -0.050 -2.515; H -2.674 -0.188 -1.713; O -1.792 -3.570 -3.857; H -2.410 -3.405 -3.096; H -2.312 -3.376 -4.651; O 3.097 2.554 0.420; H 3.173 3.116 -0.385; H 2.392 2.964 0.973; O 1.740 1.893 -3.168; H 1.718 1.250 -3.916; H 1.726 1.332 -2.347; O -3.529 1.947 0.173; H -2.565 1.903 0.343; H -3.690 1.191 -0.426; O -3.366 -3.124 -1.670; H -2.725 -3.337 -0.949; H -3.511 -2.153 -1.614"}], "run_times": ["a search by a learned potential (OrbMol-v2, with a cheap continuum), with single points by B3LYP-D4 in C-PCM water in PySCF, 3 runs (3 to 13 atoms): 18 to 80 s each on 8 vCPUs (AMD EPYC).", "relaxation of the likeliest forms by B3LYP-D4 in C-PCM water, in PySCF, 2 runs (13 to 21 atoms): 206 to 823 s each on 8 vCPUs (AMD EPYC).", "a search by a learned potential (OrbMol-v2, with a cheap continuum), with single points and forces by B3LYP-D4 in C-PCM water in PySCF, 2 runs (13 to 21 atoms): 68 to 345 s each on 8 vCPUs (Intel Xeon).", "relaxation of the likeliest forms by B3LYP-D4 in C-PCM water, in PySCF, 2 runs (3 to 8 atoms): 17 to 38 s each on 4 vCPUs (AMD EPYC).", "vibrations by B3LYP-D4 in C-PCM water, in PySCF, 2 runs (3 to 8 atoms): 5 to 56 s each on 4 vCPUs (AMD EPYC).", "def2-TZVPD single points in PySCF, in four functionals in SMD water, and in ωB97M-V also in C-PCM and a vacuum, 11 runs (3 to 18 atoms): 11 to 583 s each on 4 vCPUs (AMD EPYC).", "vibrations by B3LYP-D4 in C-PCM water, in PySCF, 2 runs (13 to 18 atoms): 135 to 441 s each on 16 vCPUs (AMD EPYC, Intel Xeon).", "a search of outer waters by a learned potential (OrbMol-v2, with a cheap continuum), 7 runs (44 to 54 atoms): 580 to 953 s each on 32 vCPUs (AMD EPYC).", "relaxation with outer waters by B3LYP-D4 in C-PCM water, in PySCF, 7 runs (44 to 54 atoms): 288 to 770 s each on 16 vCPUs (AMD EPYC, Intel Xeon).", "vibrations with outer waters by B3LYP-D4 in C-PCM water, in PySCF, 11 runs (44 to 54 atoms): 1,158 to 2,685 s each on 32 vCPUs (AMD EPYC, Intel Xeon).", "def2-TZVPD single points in PySCF, in three functionals in SMD water, 3 runs (49 atoms): 741 to 889 s each on 16 vCPUs (AMD EPYC, Intel Xeon).", "def2-TZVPD single points in PySCF, in three functionals in SMD water, 3 runs (44 atoms): 1,020 to 1,484 s each on 8 vCPUs (AMD EPYC, Intel Xeon).", "def2-TZVPD single points in PySCF, in three functionals in SMD water (54 atoms): 809 s on 32 vCPUs (AMD EPYC)."]}